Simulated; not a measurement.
{"title": "On δ-ZnCl₂(100), one Zn atom takes 1 tfac in exchange for the surface's halide", "sort": "ligand exchange", "process": "A model of a step in thermal atomic layer etching. Materials and reagents are varied systematically, so this pair needn't be a known or workable etch.", "surface": "δ-ZnCl₂(100). The reacting atom is one of the top Zn atoms, chosen for its low coordination. It starts with 4 Cl as neighbours, of which no Cl is terminal.", "notation": "Each energy is that of its equation's right side less the left, so it's negative where energy is released. What isn't in square brackets is a gas. tfac is trifluoroacetylacetonate.", "series": [{"series": "On chlorides, heavier halides and chlorinated surfaces, a metal atom takes 1 tfac in exchange for the surface's halide", "what_changes": "the surface", "here": "δ-ZnCl₂(100)"}, {"series": "On δ-ZnCl₂(100), one Zn atom takes 1 of an anionic ligand in exchange for the surface's halide", "what_changes": "the ligand", "here": "tfac"}, {"series": "On δ-ZnCl₂(100), one Zn atom takes one tfac after another", "what_changes": "their number", "here": 1}], "method": {"slab": "The slab was cut from the crystal, at r²SCAN+rVV10's lattice, as a stoichiometric and nonpolar one whose ending the learned potential PET-MAD chose. Both its sides were relaxed in r²SCAN+rVV10 before its lowest atoms were held. For this record DFT relaxed all but the 25 held atoms of the slab's 72 (Zn₂₄Cl₄₈), in a periodic cell of 14.26 by 14.26 Å at 64° (1.82 nm²) that is 30 Å high.", "dft": "Plane-wave PAW DFT in our DFT code, with a cutoff of 570 eV (around which the plane waves fade out), the Γ point alone, Gaussian smearing of 0.02 eV and a dipole correction. Each gas is one molecule in a box, at the same cutoff. Structures were converged on r²SCAN+rVV10's own forces, to 0.03 eV/Å unless a doubt says otherwise, by our optimiser, in which a learned potential only chooses the next point. Each energy is then a single point with a search for lower electronic states, magnetic ones included. The values in HSE06-D3(BJ), rev-vdW-DF2, RPBE and ωB97M-V are such single points on r²SCAN+rVV10's structures, and not those methods' own minima or saddles. RPBE has no dispersion term, so can put a state that dispersion binds, as it does a large adsorbed molecule, far too high.", "search": "Each changed surface was searched with the potential PET-MAD-S 1.6, learned from r²SCAN without spin, with D3(BJ) added, in 192 to 960 relaxations from random starts, short hot dynamics, ligands placed anew and hops of anions. Only forms in which every ligand is whole and bonded to the reacting atom, and no other metal atom has moved by over 1.6 Å, were counted. Those counts include a deeper search, from new starts and with more moves of anions, for the surface without its Zn atom and 2 Cl. The vacancy was also searched without the limit on moves. Molecules' shapes and spins were searched with the learned potential OrbMol-v2. DFT relaxed the lowest one or few of each, and its own lowest is given. A lower form may exist.", "crystal": "The bulk crystal is ZnCl₂ in the space group Pna2_1, relaxed in r²SCAN+rVV10, with a 4×3×4 mesh of k-points."}, "known_errors": ["This sort missed our check against the temperatures at which chlorosilanes and TiCl₄ begin to etch fluoride powders, which tests only an order. Over 17 cases, the energy of an atom's whole removal from one flat face in r²SCAN+rVV10 put 28 of 38 like pairs (74%) in the measured order, where the mark was 75% and chance gives 50%. Those cases rest on seven slabs, and no other ligand or sort of surface was tested.", "A search with twice the effort and another seed led DFT to a form of one of the changed surfaces over 0.1 eV lower in 11 of 46 repeated cases (by up to 1.33 eV). Those repeats were made without any deeper search. On halides, slabs with 1.5 to 2.1 times the atoms changed 12 cases' energies by 0.076 eV on average (2.1% of their mean size), and by at most 0.22. VASP, on the same structures and where it found the same total moments, changed 26 cases' energies by 0.035 eV on average (1.3% of their mean size), and by at most 0.18. A finer k-mesh changed 24 cases' energies by 0.007 eV on average (0.2% of their mean size), and by at most 0.08.", "With two or more ligands on the atom, one search alone can miss a far lower form. ", "Molecules and crystals passed our check of the changes between like cases, against measured or tabulated enthalpies, which include the vibrations that these energies lack. r²SCAN+rVV10's mean errors, with their shares of the enthalpies' mean size, were 0.17 eV (5%) for 19 sublimations of halides, 0.10 eV (9%) for 13 gaseous dimers and adducts, 0.31 eV (33%) for 9 gas reactions that each exchange two to four F for Cl (half of it from InF₃ alone) and 0.33 eV (35%) for 4 reactions that form gaseous acetylacetonates. In the first two groups its values mostly lie above the enthalpies. On r²SCAN+rVV10's structures the four shares were 4, 8, 50 and 52% in HSE06-D3(BJ); 11, 10, 39 and 46% in rev-vdW-DF2; 43, 42, 41 and 53% in RPBE; 4, 5, 35 and 24% in ωB97M-V.", "Energies are electronic ones, extrapolated to no smearing, with no zero-point, thermal or entropy terms and no spin–orbit coupling. They hold for this slab and coverage, and the slab's size wasn't varied for this case.", "These are differences between minima. No barrier was calculated, nor any decomposition of the ligands, and each gas is the one written molecule, though some would condense or form larger ones."], "values": [{"quantity": "energy to take up the last ligand from its acid", "definition": "[the starting surface] + Htfac → [the surface with 1 tfac on its Zn atom and 1 Cl fewer] + HCl", "eV": {"r²SCAN+rVV10": 0.44, "HSE06-D3(BJ)": 0.56, "rev-vdW-DF2": 0.52, "RPBE": 1.14, "ωB97M-V": 0.34}, "agreement": "The 4 methods with dispersion agree on the sign, and span 0.22 eV, or 50% of r²SCAN+rVV10's value. RPBE, without dispersion, has the same sign as r²SCAN+rVV10."}, {"quantity": "energy for the atom to leave with its ligands", "definition": "[the surface with 1 tfac on its Zn atom and 1 Cl fewer] → [the surface without its Zn atom and 2 Cl] + ZnCl(tfac)", "eV": {"r²SCAN+rVV10": 2.26, "HSE06-D3(BJ)": 2.24, "rev-vdW-DF2": 1.94, "RPBE": 0.4, "ωB97M-V": 2.28}, "agreement": "The 4 methods with dispersion agree on the sign, and span 0.34 eV, or 15% of r²SCAN+rVV10's value. RPBE, without dispersion, has the same sign as r²SCAN+rVV10."}, {"quantity": "energy for the atom to leave as its plain halide", "definition": "[the starting surface] → [the surface without its Zn atom and 2 Cl] + ZnCl₂", "eV": {"r²SCAN+rVV10": 2.59, "HSE06-D3(BJ)": 2.62, "rev-vdW-DF2": 2.22, "RPBE": 1.17, "ωB97M-V": 2.52}, "agreement": "The 4 methods with dispersion agree on the sign, and span 0.40 eV, or 15% of r²SCAN+rVV10's value. RPBE, without dispersion, has the same sign as r²SCAN+rVV10."}, {"quantity": "energy of the whole removal from this site", "definition": "[the starting surface] + Htfac → [the surface without its Zn atom and 2 Cl] + ZnCl(tfac) + HCl", "eV": {"r²SCAN+rVV10": 2.7, "HSE06-D3(BJ)": 2.8, "rev-vdW-DF2": 2.46, "RPBE": 1.54, "ωB97M-V": 2.62}, "agreement": "The 4 methods with dispersion agree on the sign, and span 0.34 eV, or 13% of r²SCAN+rVV10's value. RPBE, without dispersion, has the same sign as r²SCAN+rVV10."}, {"quantity": "energy of the vacancy's healing", "definition": "[the surface without its Zn atom and 2 Cl] → [the surface without its Zn atom and 2 Cl, with its other metal atoms free to change sites]", "eV": {"r²SCAN+rVV10": -0.78, "HSE06-D3(BJ)": -0.8, "rev-vdW-DF2": -0.72, "RPBE": -0.49, "ωB97M-V": -0.75}, "agreement": "The 4 methods with dispersion agree on the sign, and span 0.08 eV, or 10% of r²SCAN+rVV10's value. RPBE, without dispersion, has the same sign as r²SCAN+rVV10."}, {"quantity": "energy of the whole removal from the bulk crystal", "definition": "[one Zn atom's share of the bulk crystal] + Htfac → ZnCl(tfac) + HCl", "eV": {"r²SCAN+rVV10": 1.73, "HSE06-D3(BJ)": 1.8, "rev-vdW-DF2": 1.54, "RPBE": 0.81, "ωB97M-V": 1.67}, "agreement": "The 4 methods with dispersion agree on the sign, and span 0.26 eV, or 15% of r²SCAN+rVV10's value. RPBE, without dispersion, has the same sign as r²SCAN+rVV10."}], "notes": ["The energies of leaving and removal are to the vacancy at the atom's own site. Adding the energy of healing gives them once its neighbours have moved."], "states": {"about": "All of these are r²SCAN+rVV10's, unless a key names another method. An atom's number is its place in the cell, and a bonded neighbour is any atom within about 1.3 times the sum of the covalent radii. A slab's gap and edges are those of the whole thin slab at its k-points, surface states and underside included, so they aren't the material's own. Where a molecule has no bound empty level, its LUMO is a state of its box. The dipole is the whole cell's, and is positive where its positive end is on top. Numbers differ from state to state. Positions are those of the reacting atom, its ligands and their bonded neighbours, or of the atoms around a vacancy, with the vacuum along +z.", "each": [{"state": "the starting surface", "formula": "Zn₂₄Cl₄₈", "bonded_neighbours_Å": {"Zn21": "Cl45 2.27, Cl48 2.27, Cl63 2.29, Cl62 2.31"}, "bonds_that_tie_it_to_the_surface_Å": {"Zn21": [2.27, 2.27, 2.29, 2.31]}, "bader_charges_e": {"Zn21": 1.19}, "gap_eV": {"r²SCAN+rVV10": 3.82, "HSE06-D3(BJ)": 4.74}, "band_edges_from_the_vacuum_eV": {"r²SCAN+rVV10": {"highest_filled": -7.2, "lowest_empty": -3.38}, "HSE06-D3(BJ)": {"highest_filled": -7.83, "lowest_empty": -3.09}}, "dipole_e_Å": 0.49, "positions_Å": "Zn21 11.65 11.70 14.50; Cl45 13.78 12.43 14.23; Cl48 10.77 11.55 12.42; Cl62 10.35 13.33 15.52; Cl63 11.75 9.76 15.71"}, {"state": "the surface with 1 tfac on its Zn atom and 1 Cl fewer", "formula": "Zn₂₄C₅H₄O₂Cl₄₇F₃", "other_starts_relaxed_by_dft_lie_higher_by_eV": [0.0, 0.05, 0.12], "bonded_neighbours_Å": {"Zn21": "O81 1.99, Cl48 2.25, Cl45 2.26, Cl62 2.36"}, "bonds_that_tie_it_to_the_surface_Å": {"Zn21": [2.25, 2.26, 2.36]}, "ligands'_bonds_to_metal_atoms_Å": ["tfac: O72–Zn11 1.98, O81–Zn11 2.29, O81–Zn21 1.99"], "rise_from_its_starting_place_Å": -0.15, "bader_charges_e": {"Zn21": 1.24, "O72": -1.19, "O81": -1.23, "sum over the ligands": -0.68}, "gap_eV": {"r²SCAN+rVV10": 3.2, "HSE06-D3(BJ)": 4.19}, "band_edges_from_the_vacuum_eV": {"r²SCAN+rVV10": {"highest_filled": -6.82, "lowest_empty": -3.62}, "HSE06-D3(BJ)": {"highest_filled": -7.45, "lowest_empty": -3.26}}, "dipole_e_Å": 0.88, "positions_Å": "Zn11 12.13 7.96 14.55; Zn21 11.79 11.72 14.36; Cl45 13.89 12.50 14.10; Cl48 10.78 11.57 12.36; Cl62 10.42 13.32 15.41; O72 10.85 7.61 16.03; C73 11.04 8.01 17.20; C74 10.43 7.09 18.27; F75 11.07 5.91 18.27; F76 10.51 7.60 19.50; F77 9.14 6.86 18.00; C78 11.73 9.16 17.61; C79 12.16 10.14 16.73; C80 12.86 11.34 17.27; O81 11.98 10.06 15.44; H82 11.88 9.31 18.66; H83 13.86 11.40 16.83; H84 12.34 12.26 16.99; H85 12.95 11.31 18.35"}, {"state": "Htfac", "formula": "C₅H₅O₂F₃", "bonded_neighbours_Å": {"H1": "O11 1.02"}, "bader_charges_e": {"H1": 0.65, "O11": -1.19}}, {"state": "HCl", "formula": "HCl", "bonded_neighbours_Å": {"H1": "Cl2 1.28"}, "bader_charges_e": {"H1": 0.29, "Cl2": -0.29}}, {"state": "the surface without its Zn atom and 2 Cl", "formula": "Zn₂₃Cl₄₆", "other_starts_relaxed_by_dft_lie_higher_by_eV": [0.04, 0.05, 0.1, 0.15, 0.31], "bonded_neighbours_Å": {"Cl47": "Zn15 2.44, Zn20 2.44, Zn19 2.46", "Cl44": "Zn15 2.26, Zn16 2.30", "Zn15": "Cl40 2.25, Cl41 2.26, Cl44 2.26, Cl47 2.44", "Zn19": "Cl57 2.24, Cl51 2.25, Cl55 2.25, Cl47 2.46", "Zn16": "Cl39 2.25, Cl60 2.26, Cl44 2.30, Cl59 2.32", "Zn11": "Cl38 2.26, Cl45 2.29, Cl58 2.29, Cl35 2.30", "Cl60": "Zn16 2.26, Zn9 2.28", "Zn9": "Cl33 2.26, Cl60 2.28, Cl42 2.30, Cl56 2.31"}, "gap_eV": {"r²SCAN+rVV10": 3.77, "HSE06-D3(BJ)": 4.7}, "dipole_e_Å": 0.41, "positions_Å": "Zn9 18.07 11.44 13.93; Zn11 4.97 19.63 13.51; Zn15 12.40 14.30 13.36; Zn16 15.79 14.43 14.36; Zn19 8.75 14.84 13.84; Cl44 13.97 13.02 14.37; Cl47 10.38 13.01 13.81; Cl60 17.35 13.09 15.32"}, {"state": "ZnCl(tfac)", "formula": "ZnC₅H₄O₂ClF₃", "bonded_neighbours_Å": {"Zn1": "O12 1.91, O3 1.91, Cl2 2.08"}, "bader_charges_e": {"Zn1": 1.26, "Cl2": -0.6, "O3": -1.19, "O12": -1.21}, "homo_lumo_gap_eV": {"r²SCAN+rVV10": 3.62, "HSE06-D3(BJ)": 4.56}, "positions_Å": "Zn1 7.59 8.03 8.71; Cl2 6.67 6.33 9.47; O3 9.43 8.46 8.36; C4 9.77 9.59 7.89; C5 11.29 9.70 7.70; F6 11.91 9.53 8.87; F7 11.72 8.76 6.86; F8 11.67 10.89 7.21; C9 8.97 10.67 7.55; C10 7.56 10.68 7.68; C11 6.79 11.89 7.27; O12 6.87 9.71 8.12; H13 9.45 11.55 7.16; H14 6.21 12.24 8.13; H15 6.08 11.62 6.49; H16 7.43 12.69 6.92"}, {"state": "ZnCl₂", "formula": "ZnCl₂", "bonded_neighbours_Å": {"Zn1": "Cl3 2.05, Cl2 2.05"}, "bader_charges_e": {"Zn1": 1.09, "Cl3": -0.55}}, {"state": "the surface without its Zn atom and 2 Cl, with its other metal atoms free to change sites", "formula": "Zn₂₃Cl₄₆", "other_starts_relaxed_by_dft_lie_higher_by_eV": [0.44, 0.49], "bonded_neighbours_Å": {"Zn15": "Cl60 2.26, Cl59 2.27, Cl39 2.27, Cl40 2.28", "Cl60": "Zn20 2.25, Zn15 2.26", "Cl59": "Zn15 2.27, Zn19 2.27", "Zn20": "Cl60 2.25, Cl47 2.27, Cl49 2.27, Cl46 2.28", "Zn11": "Cl43 2.25, Cl45 2.27, Cl52 2.28, Cl56 2.31", "Cl45": "Zn10 2.27, Zn11 2.27", "Zn14": "Cl48 2.27, Cl38 2.28, Cl61 2.30, Cl58 2.31", "Zn10": "Cl51 2.25, Cl32 2.26, Cl45 2.27, Cl33 2.27"}, "gap_eV": {"r²SCAN+rVV10": 3.81, "HSE06-D3(BJ)": 4.74}, "dipole_e_Å": 0.57}]}, "run_times": ["r²SCAN+rVV10 relaxation in our DFT code, with the learned potential PET-MAD choosing the steps, 15 runs (69 to 85 atoms): 26 to 240 s each on 16 vCPUs (AMD EPYC, Intel Xeon).", "r²SCAN+rVV10 single point in our DFT code, with a search for lower electronic states, 15 runs (69 to 85 atoms): 45 to 160 s each on 16 vCPUs (AMD EPYC, AMD EPYC 9755, Intel Xeon 6975P-C).", "search for low forms with the learned potential PET-MAD and D3(BJ), 5 runs (69 to 85 atoms): 758 to 3,080 s each on 16 vCPUs (AMD EPYC, Intel Xeon).", "search for low forms with the learned potential PET-MAD and D3(BJ) (72 atoms): 1,075 s on 32 vCPUs (AMD EPYC).", "rev-vdW-DF2 single point in our DFT code, with a search for lower electronic states, 4 runs (69 to 85 atoms): 39 to 108 s each on 16 vCPUs (AMD EPYC, Intel Xeon, Intel Xeon 6975P-C).", "RPBE single point in our DFT code, with a search for lower electronic states, 4 runs (69 to 85 atoms): 20 to 68 s each on 16 vCPUs (AMD EPYC, Intel Xeon, Intel Xeon 6975P-C).", "HSE06-D3(BJ) single point in our DFT code, with a search for lower electronic states, 2 runs (72 to 85 atoms): 16 to 29 s each on one H100.", "ωB97M-V single point in our DFT code, with a search for lower electronic states, 2 runs (69 to 72 atoms): 34 to 36 s each on one H200.", "ωB97M-V single point in our DFT code, with a search for lower electronic states (85 atoms): 50 s on one H100.", "search for a molecule's low forms with the learned potential OrbMol-v2, 4 runs (2 to 16 atoms): 9 to 101 s each on 8 vCPUs (AMD EPYC).", "r²SCAN+rVV10 relaxation of a molecule in our DFT code, with the learned potential OrbMol-v2 choosing the steps, 4 runs (2 to 16 atoms): 13 to 49 s each on 16 vCPUs (AMD EPYC, Intel Xeon).", "r²SCAN+rVV10 single point of a molecule in our DFT code, with a search for lower electronic states, 2 runs (15 to 16 atoms): 43 to 121 s each on 16 vCPUs (AMD EPYC, Intel Xeon).", "rev-vdW-DF2 single point of a molecule in our DFT code, with a search for lower electronic states, 2 runs (15 to 16 atoms): 20 to 37 s each on 16 vCPUs (AMD EPYC, Intel Xeon).", "RPBE single point of a molecule in our DFT code, with a search for lower electronic states, 2 runs (15 to 16 atoms): 10 to 21 s each on 16 vCPUs (AMD EPYC, Intel Xeon).", "HSE06-D3(BJ) single point of a molecule in our DFT code, with a search for lower electronic states (15 atoms): 19 s on one H200.", "ωB97M-V single point of a molecule in our DFT code, with a search for lower electronic states (15 atoms): 22 s on one H200.", "r²SCAN+rVV10 single point of a molecule in our DFT code, with a search for lower electronic states, 2 runs (2 to 3 atoms): 37 to 41 s each on 8 vCPUs (AMD EPYC).", "rev-vdW-DF2 single point of a molecule in our DFT code, with a search for lower electronic states, 2 runs (2 to 3 atoms): 21 to 23 s each on 8 vCPUs (AMD EPYC).", "RPBE single point of a molecule in our DFT code, with a search for lower electronic states, 2 runs (2 to 3 atoms): 9 to 10 s each on 8 vCPUs (AMD EPYC).", "HSE06-D3(BJ) single point of a molecule in our DFT code, with a search for lower electronic states, 2 runs (2 to 3 atoms): 17 to 24 s each on 8 vCPUs (AMD EPYC).", "ωB97M-V single point of a molecule in our DFT code, with a search for lower electronic states, 2 runs (2 to 3 atoms): 60 to 72 s each on 8 vCPUs (AMD EPYC).", "HSE06-D3(BJ) single point in our DFT code, with a search for lower electronic states (69 atoms): 200 s on 16 vCPUs (AMD EPYC).", "ωB97M-V single point in our DFT code, with a search for lower electronic states (69 atoms): 724 s on 16 vCPUs (AMD EPYC).", "HSE06-D3(BJ) single point of a molecule in our DFT code, with a search for lower electronic states (16 atoms): 14 s on one H100.", "ωB97M-V single point of a molecule in our DFT code, with a search for lower electronic states (16 atoms): 23 s on one H100.", "HSE06-D3(BJ) single point in our DFT code, with a search for lower electronic states (69 atoms): 14 s on one H200.", "r²SCAN+rVV10 single point of the bulk crystal in our DFT code, with a search for lower electronic states (12 atoms): 8 s on 16 vCPUs (AMD EPYC).", "rev-vdW-DF2 single point of the bulk crystal in our DFT code, with a search for lower electronic states (12 atoms): 7 s on 16 vCPUs (AMD EPYC).", "RPBE single point of the bulk crystal in our DFT code, with a search for lower electronic states (12 atoms): 6 s on 16 vCPUs (AMD EPYC).", "HSE06-D3(BJ) single point of the bulk crystal in our DFT code, with a search for lower electronic states (12 atoms): 15 s on one H200.", "ωB97M-V single point of the bulk crystal in our DFT code, with a search for lower electronic states (12 atoms): 20 s on one H200."]}